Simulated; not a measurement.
{"formula": "HgZnS2", "space_group": "Pmn2_1", "property": "point defect", "of": {"defect": "Hg on Zn's site"}, "method": {"name": "HSE06 supercell at one k-point, with the atoms held where r²SCAN left them after a search in PBEsol, and corrected for its size", "program": "VASP 6.6.1, with our DFT code for the band gap and the permittivities, and pydefect 0.10.1 for the correction"}, "notes": ["Charges from +2 to −2 were calculated, in a supercell of 48 atoms whose images lie 9.6 Å apart. There, at one mean-value k-point, away from Γ, VASP relaxed 17 defect structures with PBEsol, and then, with r²SCAN, the best at each charge that the defect held. A relaxation stops, often at its first step in the second functional, once it is predicted to gain under 4 meV more in the first or 8 meV in the second, and that gain is counted. One that runs out of steps may have up to 50 meV left. The size correction (after Kumagai and Oba) uses a static permittivity of 12.1 to 14.9 by axis.", "VASP then ran HSE06 on one of the defect's structures and on the perfect cell, with the atoms held. Those are the states that were stable in r²SCAN or might become so, and the hybrid hasn't tested any other charge. The valence-band top is the perfect cell's highest level, moved by r²SCAN's step from its k-point to the true top, and the gap of 1.5 eV is HSE06's by our DFT code. These values leave out spin–orbit coupling, which hardly changes the ground state's gap.", "An electron that might trap itself beside it wasn't sought. Only the nearest neighbours are listed, so longer bonds may be left out."], "caution": "The crystal's structure or ground state is in some doubt; see the notes after the results.", "values": {"host_band_gap_eV": 1.49, "stable_charges": [0], "transition_levels": []}, "structure": {"cell": {"a": 3.957, "b": 7.012, "c": 6.495}, "sites": [["Hg", "2a", 0, 0.1002, 0], ["Zn", "2a", 0, 0.4212, 0.4962], ["S", "2a", 0, 0.1066, 0.6062], ["S", "2a", 0, 0.4409, 0.1331]], "relaxed_in": "r²SCAN", "starting_structure": "a calculated one from the Alexandria database"}, "ground_state": {"method": "r²SCAN", "program": "our DFT code", "energy_above_hull_meV_per_atom": 39, "magnetic_order": "none"}, "notes_on_the_results": {"notes": ["The defect is neutral at every Fermi level, with no level found in the gap. No positive state was found to be stable in the gap. No negative state was found to be stable in the gap.", "Counting from the valence-band top, the study from r²SCAN's energies, in the same gap, has no level in the gap.", "At a charge of 0, it has 4 S at 2.53 to 2.58 Å, where Zn had 4 S at 2.32 to 2.37 Å.", "The remaining notes are on the crystal's structure and ground state.", "Another structure of this formula, one built by analogy in space group P-4m2, lies 5 meV per atom below the crystal.", "Without spin–orbit coupling, a narrow gap in r²SCAN of a compound of Sb, Te, Hg or Tl can be too wide as well as too narrow."], "on_the_method": {"known_error": "This sort of defect wasn't checked systematically, but donors' levels deeper than 0.1 eV were 0.3 eV from measured ones on average, and anion vacancies' 0.5 eV."}}, "run_times": {"this_property": ["Our DFT code, r²SCAN single point (8 atoms, 54 k-points): 9 s on 4 vCPUs (Intel Xeon).", "Our DFT code, HSE06 single point (8 atoms, 108 k-points): 96 s on 16 vCPUs (Intel Xeon).", "Our DFT code, r²SCAN single point with band energies (8 atoms, 108 k-points, bands at 4 k-points): 12 s on 4 vCPUs (Intel Xeon).", "Our DFT code, r²SCAN DFPT Γ-point phonons, permittivity and Born charges with their ground state (8 atoms, 128 k-points, further k-points of its own for the field's response): 47 s on 16 vCPUs (Intel Xeon).", "pydefect, finite-size charge corrections, 14 runs: 2 s each on 4 vCPUs, summing to 28 s.", "Its runs, timed or not, include those on the perfect crystal, and the semilocal search for the defect's structures."]}}